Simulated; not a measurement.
{"formula": "Pb2O3", "space_group": "Pmn2_1", "property": "effective masses", "method": {"name": "r²SCAN without spin–orbit coupling or phonons, as the bare bands' conductivity masses, averaged over each edge's carriers at 300 K", "program": "The DFT code and BoltzTraP2 26.3.1"}, "notes": ["A carrier's mass is the harmonic mean over directions.", "The distance to the next band is the least at one k-point, among the states within 0.1 eV of the edge.", "Spin–orbit coupling on its heavy atoms can change the masses markedly.", "Coordinates of k are in the reciprocal axes of the conventional cell."], "caution": "Some of these results are doubtful; see the notes after them.", "structure": {"cell": {"a": 3.529, "b": 7.31, "c": 5.673}, "sites": [["Pb", "2a", 0, 0.0997, 0], ["Pb", "2a", 0, 0.386, 0.4788], ["O", "2a", 0, 0.4066, 0.0392], ["O", "2a", 0, 0.8537, 0.2573], ["O", "2a", 0, 0.8619, 0.7504]], "relaxed_in": "r²SCAN", "starting_structure": "a calculated one from the Alexandria database"}, "values": {"electron_mass_mₑ": 0.27, "electron_masses_by_direction_mₑ": {"along b": 0.17, "along a": 0.31, "along c": 0.46}, "electron_density_of_states_mass_mₑ": 0.28, "effective_density_of_conduction_states_at_300_K_per_cm3": 3.7e+18, "conduction_bottom_at": "zone-boundary point k = (0, 0.5, 0)", "distance_to_the_next_conduction_band_eV": 1.84, "hole_mass_mₑ": 1.3, "hole_masses_by_direction_mₑ": {"along c": 0.9, "along a": 1.1, "along b": 3.6}, "hole_density_of_states_mass_mₑ": 4.0, "effective_density_of_valence_states_at_300_K_per_cm3": 2e+20, "valence_top_at": "near k = (0.25, 0.03, 0.5)", "distance_to_the_next_valence_band_eV": 0.0}, "ground_state": {"method": "r²SCAN", "program": "dft", "energy_above_hull_meV_per_atom": 93, "magnetic_order": "none"}, "notes_on_the_results": {"notes": ["Two bands meet at the valence top, to within 5 meV.", "The gap of these bands, 0.43 eV, is well under HSE06's with spin–orbit coupling, 0.88, so a light band's mass is probably too light.", "The remaining notes are on the crystal's structure and ground state.", "Another structure of this formula, one from the Materials Project in space group P2_1/c, lies 85 meV per atom below the crystal.", "In r²SCAN, a gap as narrow as this crystal's is often half the real one, or less."], "on_the_method": {"known_error": "These bands' gap is far from HSE06's, which our tests don't cover, and a light band's mass can then be off by a factor of two or more."}}, "run_times": {"this_property": ["r²SCAN single point with band energies, 2 runs (10 atoms, 144 k-points): 11 s (bands at 1 k-point) and 17 s (bands at 69 k-points) on 4 vCPUs (AMD EPYC).", "r²SCAN single point with band energies, 5 runs (10 atoms, 144 k-points): from 8 s (bands at 320 k-points) to 13 s (bands at 286 k-points) on 16 vCPUs (AMD EPYC), summing to 51 s.", "BoltzTraP2, band interpolation and Boltzmann transport (10 atoms, 3 bands, 828 irreducible k-points): 34 s on 4 vCPUs (AMD EPYC).", "Together these used 18 vCPU-minutes."]}}